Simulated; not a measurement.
{"formula": "CaCu2Al2", "space_group": "I4/mmm", "property": "electric field gradients and quadrupole couplings", "method": {"name": "r²SCAN", "program": "dft", "known_error": "In our tests on 74 crystals, 83 quadrupole couplings of various elements lay typically 10% from the measured ones, and within 25% four times in five, though small ones can be far off."}, "notes": ["The gradients are for atoms at rest. Vzz is the tensor's principal value of largest size. A coupling is the size of eQVzz/h, for the isotope's tabulated quadrupole moment Q (Stone, IAEA, INDC(NDS)-0833, 2021)."], "caution": "Some of these results are doubtful; see the notes after them.", "values": {"sites": {"Ca": {"Vzz_1e21_V_per_m2": -0.36, "asymmetry": 0.0, "isotope": "43Ca", "quadrupole_coupling_size_MHz": 0.357, "highest_NQR_line_MHz": 0.077}, "Cu": {"Vzz_1e21_V_per_m2": 1.16, "asymmetry": 0.0, "Vzz_axis": "along c", "isotope": "63Cu", "quadrupole_coupling_size_MHz": 6.15, "highest_NQR_line_MHz": 3.08}, "Al": {"Vzz_1e21_V_per_m2": 0.74, "asymmetry": 0.0, "isotope": "27Al", "quadrupole_coupling_size_MHz": 2.63, "highest_NQR_line_MHz": 0.789}}}, "structure": {"cell": {"a": 4.316, "c": 9.797}, "sites": [["Ca", "2a", 0, 0, 0], ["Cu", "4d", 0, 0.5, 0.25], ["Al", "4e", 0, 0, 0.3641]], "relaxed_in": "r²SCAN", "starting_structure": "a calculated one from the Alexandria database"}, "ground_state": {"method": "r²SCAN", "program": "dft", "energy_above_hull_meV_per_atom": 109, "magnetic_order": "none"}, "notes_on_the_results": {"notes": ["By Löwdin's projections, Cu's d orbitals hold 9.73 electrons, and dxy + dx²−y² − (dxz + dyz)/2 − dz² is −0.02, with z along the axis of Vzz. These counts move charge from anions to cations, so they compare only between sites with like neighbours, and to about 0.03 electron. A positive imbalance makes Vzz more positive, but uneven p orbitals, which aren't counted, often outweigh it.", "At Ca and Al, a coarser mesh of k-points may change the gradient by up to a quarter, or by 0.04 × 10²¹ V/m² where it is small.", "The remaining notes are on the crystal's structure and ground state.", "Another structure of this formula, one from Alexandria in space group I4/mmm too but with its atoms arranged differently, lies 64 meV per atom below the crystal."]}, "run_times": {"this_property": ["r²SCAN single point with electric field gradients, 2 runs (5 atoms): 10 s (2,025 k-points) and 12 s (4,500 k-points) on 4 vCPUs.", "r²SCAN single point (5 atoms, 972 k-points): 7 s on 4 vCPUs (Intel Xeon).", "Together these used 1.9 vCPU-minutes."]}}